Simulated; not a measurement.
{"formula": "CuCoMnSe3", "space_group": "P2_1/m", "property": "plasma frequency and Fermi velocity", "method": {"name": "r²SCAN+rVV10", "program": "The DFT code and BoltzTraP2 26.3.1", "known_error": "In our tests on 28 metals, its plasma frequencies missed the measured ones by 13% in the median and were mostly too high, most of all in the magnets Fe and FeSn, at 1.7 and 2.6 times the measured."}, "notes": ["BoltzTraP2 interpolated the bands from 608 irreducible k-points. The sums over the Fermi surface are at 300 K, without spin–orbit coupling. The plasma frequency is Drude's, unscreened. All electrons are taken to have one mean free path λ, which isn't calculated. Correlations that make electrons heavier are left out.", "These are the figures of the magnetic order that is given, and can change much with that order.", "The remaining notes are on the crystal's structure and ground state.", "Without a U, r²SCAN+rVV10 can turn an insulating sulfide or selenide with moments into a metal, as r²SCAN did GaV₄S₈ in our tests, though most such metals had no gap in HSE06 either.", "r²SCAN+rVV10 can give a metal moments that are too large, or that the real one lacks, and can choose the wrong order."], "caution": "The crystal's structure or ground state is in some doubt; see the notes after the results.", "structure": {"cell": {"a": 6.942, "b": 3.623, "c": 9.7, "beta": 101.91}, "sites": [["Cu", "2e", 0.088, 0.25, 0.0831], ["Co", "2e", 0.5476, 0.25, 0.4233], ["Mn", "2e", 0.7351, 0.25, 0.705], ["Se", "2e", 0.0801, 0.25, 0.8298], ["Se", "2e", 0.2274, 0.25, 0.4942], ["Se", "2e", 0.4421, 0.25, 0.1809]], "relaxed_in": "r²SCAN+rVV10", "starting_structure": "a calculated one from the Open Quantum Materials Database"}, "values": {"plasma_frequency_eV": 1.87, "rms_fermi_velocity_1e5_m_per_s": 2.88, "resistivity_times_mean_free_path_1e-16_ohm_m2": 44.0, "lowest_plasma_frequency_eV": 0.76, "highest_plasma_frequency_eV": 2.92, "resistivity_times_mean_free_path_along_best_axis_1e-16_ohm_m2": 19.4, "resistivity_times_mean_free_path_along_worst_axis_1e-16_ohm_m2": 174, "spin_polarisation_of_current_percent": 22}, "ground_state": {"method": "r²SCAN+rVV10", "program": "dft", "energy_above_hull_meV_per_atom": 133, "magnetic_order": "ferrimagnetic", "kind_of_order_is_decided_in_this_method": false}, "notes_on_the_results": {"notes": ["The plasma frequency is 2.92 eV along b, 1.16 at 10° from [101] and 0.76 at 10° from [10−1], with a root mean square of 1.87.", "The resistivity times λ is 19.4 × 10⁻¹⁶ Ω m² along b, 91.4 at 8° from [101] and 174 at 11° from [10−1], with a harmonic mean of 44.0.", "The mean plasma frequency is 1.46 eV for the majority spin and 1.16 eV for the minority spin, which add in squares. In these sums the two spins have 0.25 and 0.07 states per eV and atom, with root-mean-square velocities of 2.57 and 3.75 × 10⁵ m/s. With one relaxation time, the current's spin polarisation is 22%, in favour of the majority spin.", "The remaining notes are on the crystal's structure and ground state.", "The magnetic order is undecided, since the lowest states are too close to rank with confidence."]}, "run_times": {"this_property": ["r²SCAN+rVV10 single point with band energies, 6 runs (12 atoms, 400 k-points, spin-polarised): from 38 s (bands at 234 k-points) to 67 s (bands at 320 k-points) on 16 vCPUs (AMD EPYC), summing to 5.2 min.", "BoltzTraP2, band interpolation and Boltzmann transport, 3 runs (12 atoms, 12 bands): from 2 s (95 irreducible k-points) to 5 s (608 irreducible k-points) on 4 vCPUs (AMD EPYC), summing to 10 s.", "Together these used 84 vCPU-minutes."]}}